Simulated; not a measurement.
{"material": "PdCu₃ on AlGaN₂(000-1)", "family": "contacts to nitride semiconductors", "design": {"semiconductor": "AlGaN2", "face": "(000-1)", "contact": "PdCu3"}, "name": "PdCu₃ on AlGaN₂(000-1)", "semiconductor": "AlGaN2", "semiconductor_face": "(000-1)", "contact": "PdCu3", "contact_structure": "relaxed from COD 5910109", "contact_space_group": "Pm-3m", "spin": "none, so any magnetic order is left out", "terminating_element": null, "segregated_element": null, "method": "Periodic cells of alternating semiconductor and contact, each with two interfaces and its own orientation of the contact, which takes the strain. The learned potential PET-MAD chose each cell's endings and arrangement. Our DFT code then relaxed all but the semiconductor's middle in r²SCAN (PAW, 480 eV). A barrier joins r²SCAN's Fermi level to the bulk's HSE06 band edges through the electrostatic potential in that middle, with spin–orbit coupling in the valence edge. It is the named face's, and the interface energy is the mean of that face's and the opposite one's. The interface energy is against the bulk semiconductor and the strained contact, whose strain energy is the learned potential's, at the chemical potentials given, which are in the middle of any range that is left free, and against the pure element for any added atoms. That with no reservoir has each cell at the potentials that favour it least, of those that the two crystals allow with the difference between the two mixed elements held as given. A relaxation has settled once its forces are under 0.12 eV/Å and the next step promises under 0.03 eV, or once they are under 0.35 eV/Å and two steps have gained under 0.03 eV.", "check_against_measurements": {"summary": "This method failed its comparison with measurements on such contacts. Against published electron barriers of 13 contacts on GaN and AlN, it was 1.16 eV off (root mean square), though studies of n-type and p-type layers differ by more than that among themselves. Within one study, the difference between two contacts was 1.00 eV off, which is worse than the 0.42 eV of predicting none. AlGaN₂, BN, most compounds and interface energies are unchecked. That comparison came before the search was made to favour stoichiometric faces, and a rerun of most of its cases was still worse than predicting none. The calculated gaps of GaN and AlN are 3.15 and 5.61 eV, against a measured 3.43 (Liu et al., MRS Proceedings) and 6.02 (Physical Review B 82, 075208, 2010). So these values are this method's, and aren't known to be a real contact's.", "properties": {}}, "notes": ["across this face the ordered alloy is a stack of pure planes, and each face is tried with only three of its four endings, so which parent compound's layer the contact meets, and a surplus of up to a plane, needn't be a preference", "on this polar face the barrier is rough, as the potential's slope in the semiconductor's middle is followed in a straight line to the face", "every interface is clean and at 0 K; the search lets the outer 3 to 4 Å of each crystal mix, which for a reactive metal can take up most or all of the contact, as that may be only 11 Å thick", "the search is short and can miss the lowest arrangement, and the barriers have no image lowering or band bending", "the k-mesh is shifted to leave out the zone's centre, so states at a band's very edge aren't sampled; a negative barrier means that the Fermi level lies in the band, and its size is rough", "VASP supplied the band edges' small steps from the k-mesh to the true extrema, and the spin–orbit shift", "the two mixed elements' chemical potentials differ as the energies of formation of AlN and GaN do, or as nearly as the contact allows", "in choosing the cells, any more or less N than a stoichiometric face has was priced at whichever end of the semiconductor's range of chemical potentials favours it least", "AlGaN₂ is an ordered crystal, which stands for the alloy with equal parts", "the search could add or remove outer atoms, so the element that meets the contact needn't be the one that usually ends this face"], "electron_barrier_eV": 2.87, "hole_barrier_eV": 1.32, "hse06_band_gap_eV": 4.18, "interface_energy_J_per_m2": 1.79, "interface_energy_with_no_reservoir_J_per_m2": 1.9, "values_are": "means over the cells", "cells_without_a_result": 0, "barrier_standard_error_eV": 0.19, "barrier_standard_error_is": "from the 0.27 eV by which such a contact's cells usually scatter", "chemical_potentials_against_the_elements_eV": {"Al": -2.6, "Ga": -0.65, "N": -0.65, "Pd": -0.2, "Cu": -0.07}, "cells": [{"contact_face": "(100)", "contact_strains_percent": [4.9, 0.9], "area_angstrom2": 42.8, "formula": "Al25Cu35Ga20N45Pd13", "electron_barrier_eV": 2.91, "hole_barrier_eV": 1.27, "interface_energy_J_per_m2": 1.78, "rough_electron_barrier_at_the_opposite_face_eV": 1.96, "k_mesh": [6, 4, 1], "largest_force_eV_per_angstrom": 0.101, "relaxation_settled": true, "thickest_mixed_layer_angstrom": 0.0, "contact_atoms": 48, "contact_atoms_over_3.6_angstrom_from_the_semiconductors": 36, "structure_from_the_learned_potential": {"lattice_angstrom": [[4.718, 2.724, 0.0], [-6.291, 5.448, 0.0], [2.568, -0.961, 37.352]], "species": ["Cu", "Cu", "Cu", "Cu", "Cu", "Cu", "Cu", "Cu", "Pd", "Pd", "Pd", "Pd", "Al", "Al", "Al", "Al", "Al", "N", "N", "N", "N", "N", "Ga", "Ga", "Ga", "Ga", "Ga", "N", "N", "N", "N", "N", "Al", "Al", "Al", "Al", "Al", "N", "N", "N", "N", "N", "Ga", "Ga", "Ga", "Ga", "Ga", "N", "N", "N", "N", "N", "Al", "Al", "Al", "Al", "Al", "N", "N", "N", "N", "N", "Ga", "Ga", "Ga", "Ga", "Ga", "N", "N", "N", "N", "N", "Al", "Al", "Al", "Al", "Al", "N", "N", "N", "N", "N", "Ga", "Ga", "Ga", "Ga", "Ga", "N", "N", "N", "N", "N", "Al", "Al", "Al", "Al", "Al", "N", "N", "N", "N", "N", "Cu", "Cu", "Cu", "Cu", "Cu", "Cu", "Pd", "Pd", "Pd", "Cu", "Cu", "Cu", "Cu", "Cu", "Cu", "Cu", "Cu", "Cu", "Pd", "Cu", "Pd", "Cu", "Pd", "Cu", "Cu", "Cu", "Cu", "Cu", "Cu", "Cu", "Pd", "Cu", "Pd", "Cu", "Pd", "Cu"], "cartesian_positions_angstrom": [[-1.21, 2.006, -14.483], [1.151, 3.364, -14.485], [-1.492, 7.915, -14.469], [-0.162, 5.614, -14.47], [-3.83, 6.549, -14.445], [-2.516, 4.272, -14.444], [2.991, 2.876, -12.768], [-0.712, 3.842, -12.768], [-4.366, 4.722, -12.646], [1.71, 5.09, -12.663], [0.566, 1.631, -12.664], [-1.978, 6.098, -12.641], [0.011, 5.481, -10.565], [-6.254, 5.435, -10.562], [1.553, 2.734, -10.509], [-1.571, 2.698, -10.506], [-3.154, 5.44, -10.462], [-1.563, 6.358, -9.913], [-0.014, 3.651, -9.938], [3.158, 3.605, -9.938], [-3.132, 3.622, -9.894], [1.574, 0.919, -9.895], [3.152, 3.621, -7.937], [-0.005, 3.64, -7.937], [-1.568, 6.357, -7.924], [-3.144, 3.625, -7.916], [1.569, 0.91, -7.916], [-3.144, 5.447, -7.282], [-1.567, 2.715, -7.289], [1.57, 2.731, -7.289], [-6.291, 5.446, -7.278], [-0.001, 5.446, -7.277], [-3.143, 5.448, -5.377], [-1.569, 2.721, -5.38], [0.001, 5.447, -5.374], [0.0, -0.001, -5.374], [1.573, 2.727, -5.38], [-4.717, 6.357, -4.817], [-3.143, 3.63, -4.817], [-1.572, 6.355, -4.813], [3.145, 3.63, -4.815], [-0.0, 3.63, -4.815], [-4.718, 6.356, -2.846], [-3.145, 3.632, -2.846], [-1.573, 6.356, -2.846], [3.145, 3.632, -2.846], [0.0, 3.632, -2.846], [-3.145, 5.448, -2.178], [-1.573, 2.724, -2.178], [0.0, 5.448, -2.178], [0.0, 0.0, -2.178], [1.573, 2.724, -2.178], [-3.145, 5.448, -0.286], [-1.573, 2.724, -0.286], [0.0, 5.448, -0.286], [0.0, 0.0, -0.286], [1.573, 2.724, -0.286], [-4.718, 6.356, 0.286], [-3.145, 3.632, 0.286], [-1.573, 6.356, 0.286], [3.145, 3.632, 0.286], [0.0, 3.632, 0.286], [-4.718, 6.356, 2.252], [-3.145, 3.632, 2.252], [-1.573, 6.356, 2.252], [3.145, 3.632, 2.252], [0.0, 3.632, 2.252], [-3.145, 5.448, 2.919], [-1.573, 2.724, 2.919], [0.0, 5.448, 2.919], [0.0, 0.0, 2.919], [1.573, 2.724, 2.919], [-3.145, 5.448, 4.818], [-1.572, 2.725, 4.816], [0.001, 5.447, 4.818], [0.002, 0.0, 4.815], [1.573, 2.724, 4.817], [-4.719, 6.356, 5.388], [-3.145, 3.631, 5.384], [-1.573, 6.357, 5.383], [3.147, 3.632, 5.38], [-0.001, 3.63, 5.388], [3.145, 3.632, 7.342], [-1.573, 6.358, 7.35], [-3.144, 3.631, 7.352], [0.001, 3.632, 7.358], [1.573, 0.909, 7.358], [-0.002, 5.452, 8.002], [-3.142, 5.446, 8.001], [1.58, 2.729, 8.005], [-1.575, 2.714, 8.011], [4.709, 2.727, 8.011], [0.012, 5.451, 9.904], [-3.136, 5.455, 9.904], [-1.558, 2.734, 9.909], [1.578, 2.726, 9.907], [-6.271, 5.456, 9.908], [0.01, 3.636, 10.409], [1.582, 0.913, 10.407], [-3.141, 3.63, 10.449], [-1.573, 6.36, 10.46], [3.141, 3.625, 10.542], [-3.475, 4.147, 12.307], [-1.255, 5.758, 12.305], [-0.025, 3.371, 12.311], [1.365, 0.98, 12.312], [2.363, 4.576, 12.262], [3.615, 2.418, 12.253], [-0.477, 1.5, 14.066], [-3.099, 6.037, 14.082], [0.568, 5.133, 14.085], [-1.777, 3.77, 14.094], [-0.734, 7.415, 14.092], [1.859, 2.848, 14.077], [0.045, 3.308, 15.834], [1.353, 1.047, 15.835], [3.711, 2.412, 15.836], [-1.267, 5.589, 15.839], [-3.623, 4.224, 15.838], [2.408, 4.67, 15.834], [-0.477, 1.499, 17.606], [1.881, 2.86, 17.603], [-3.101, 6.038, 17.602], [-0.741, 7.4, 17.601], [0.57, 5.128, 17.594], [-1.79, 3.767, 17.596], [0.044, 3.319, 19.358], [1.359, 1.042, 19.362], [3.714, 2.408, 19.362], [-1.261, 5.58, 19.356], [-3.624, 4.216, 19.36], [2.401, 4.679, 19.361], [-0.476, 1.507, 21.117], [1.879, 2.858, 21.116], [-3.09, 6.032, 21.116], [-0.742, 7.398, 21.115], [0.566, 5.126, 21.125], [-1.787, 3.768, 21.129]]}, "structure_relaxed_in_r2scan": {"lattice_angstrom": [[4.718, 2.724, 0.0], [-6.291, 5.448, 0.0], [2.565, -0.962, 37.32]], "species": ["Cu", "Cu", "Cu", "Cu", "Cu", "Cu", "Cu", "Cu", "Pd", "Pd", "Pd", "Pd", "Al", "Al", "Al", "Al", "Al", "N", "N", "N", "N", "N", "Ga", "Ga", "Ga", "Ga", "Ga", "N", "N", "N", "N", "N", "Al", "Al", "Al", "Al", "Al", "N", "N", "N", "N", "N", "Ga", "Ga", "Ga", "Ga", "Ga", "N", "N", "N", "N", "N", "Al", "Al", "Al", "Al", "Al", "N", "N", "N", "N", "N", "Ga", "Ga", "Ga", "Ga", "Ga", "N", "N", "N", "N", "N", "Al", "Al", "Al", "Al", "Al", "N", "N", "N", "N", "N", "Ga", "Ga", "Ga", "Ga", "Ga", "N", "N", "N", "N", "N", "Al", "Al", "Al", "Al", "Al", "N", "N", "N", "N", "N", "Cu", "Cu", "Cu", "Cu", "Cu", "Cu", "Pd", "Pd", "Pd", "Cu", "Cu", "Cu", "Cu", "Cu", "Cu", "Cu", "Cu", "Cu", "Pd", "Cu", "Pd", "Cu", "Pd", "Cu", "Cu", "Cu", "Cu", "Cu", "Cu", "Cu", "Pd", "Cu", "Pd", "Cu", "Pd", "Cu"], "cartesian_positions_angstrom": [[-1.206, 2.01, -14.476], [1.156, 3.368, -14.478], [-1.486, 7.918, -14.466], [-0.159, 5.62, -14.463], [-3.826, 6.555, -14.437], [-2.511, 4.274, -14.438], [2.999, 2.897, -12.787], [-0.693, 3.843, -12.785], [-4.375, 4.719, -12.651], [1.716, 5.1, -12.658], [0.578, 1.632, -12.659], [-1.988, 6.096, -12.639], [0.017, 5.481, -10.573], [-6.252, 5.444, -10.57], [1.561, 2.735, -10.521], [-1.569, 2.707, -10.517], [-3.168, 5.433, -10.474], [-1.567, 6.358, -9.921], [-0.006, 3.654, -9.928], [3.162, 3.614, -9.928], [-3.13, 3.624, -9.876], [1.575, 0.923, -9.877], [3.151, 3.622, -7.953], [-0.004, 3.64, -7.953], [-1.57, 6.356, -7.944], [-3.144, 3.623, -7.924], [1.567, 0.912, -7.925], [-3.144, 5.448, -7.277], [-1.565, 2.715, -7.282], [1.569, 2.733, -7.282], [-6.293, 5.443, -7.275], [-0.005, 5.447, -7.274], [-3.145, 5.448, -5.38], [-1.57, 2.72, -5.384], [-0.002, 5.446, -5.379], [-0.002, -0.002, -5.379], [1.571, 2.728, -5.384], [-4.719, 6.357, -4.813], [-3.144, 3.63, -4.813], [-1.573, 6.356, -4.808], [3.145, 3.63, -4.809], [-0.001, 3.632, -4.809], [-4.718, 6.356, -2.846], [-3.145, 3.632, -2.846], [-1.573, 6.356, -2.846], [3.145, 3.632, -2.846], [0.0, 3.632, -2.846], [-3.145, 5.448, -2.178], [-1.573, 2.724, -2.178], [0.0, 5.448, -2.178], [0.0, 0.0, -2.178], [1.573, 2.724, -2.178], [-3.145, 5.448, -0.286], [-1.573, 2.724, -0.286], [0.0, 5.448, -0.286], [0.0, 0.0, -0.286], [1.573, 2.724, -0.286], [-4.718, 6.356, 0.286], [-3.145, 3.632, 0.286], [-1.573, 6.356, 0.286], [3.145, 3.632, 0.286], [0.0, 3.632, 0.286], [-4.718, 6.356, 2.252], [-3.145, 3.632, 2.252], [-1.573, 6.356, 2.252], [3.145, 3.632, 2.252], [0.0, 3.632, 2.252], [-3.145, 5.448, 2.919], [-1.573, 2.724, 2.919], [0.0, 5.448, 2.919], [0.0, 0.0, 2.919], [1.573, 2.724, 2.919], [-3.144, 5.449, 4.82], [-1.571, 2.725, 4.817], [0.002, 5.448, 4.82], [0.002, 0.0, 4.817], [1.572, 2.723, 4.819], [-4.718, 6.356, 5.386], [-3.142, 3.632, 5.383], [-1.571, 6.358, 5.382], [3.146, 3.632, 5.379], [0.001, 3.632, 5.386], [3.148, 3.632, 7.344], [-1.571, 6.358, 7.352], [-3.142, 3.631, 7.354], [0.004, 3.631, 7.359], [1.575, 0.91, 7.359], [0.001, 5.45, 7.999], [-3.141, 5.448, 7.999], [1.583, 2.729, 8.006], [-1.571, 2.716, 8.011], [4.714, 2.726, 8.012], [0.011, 5.448, 9.904], [-3.138, 5.454, 9.904], [-1.558, 2.734, 9.912], [1.58, 2.726, 9.913], [-6.272, 5.454, 9.913], [0.012, 3.633, 10.417], [1.583, 0.915, 10.417], [-3.144, 3.631, 10.446], [-1.573, 6.355, 10.46], [3.144, 3.627, 10.544], [-3.469, 4.13, 12.305], [-1.273, 5.763, 12.306], [-0.018, 3.376, 12.319], [1.374, 0.983, 12.322], [2.38, 4.57, 12.284], [3.611, 2.433, 12.279], [-0.477, 1.502, 14.061], [-3.098, 6.035, 14.08], [0.568, 5.137, 14.08], [-1.774, 3.773, 14.099], [-0.729, 7.417, 14.093], [1.854, 2.846, 14.092], [0.045, 3.309, 15.83], [1.35, 1.047, 15.831], [3.715, 2.41, 15.83], [-1.263, 5.591, 15.834], [-3.622, 4.227, 15.833], [2.408, 4.673, 15.828], [-0.48, 1.499, 17.594], [1.881, 2.861, 17.592], [-3.101, 6.04, 17.591], [-0.739, 7.402, 17.592], [0.571, 5.13, 17.584], [-1.789, 3.769, 17.588], [0.044, 3.32, 19.348], [1.359, 1.045, 19.349], [3.716, 2.408, 19.347], [-1.261, 5.582, 19.345], [-3.621, 4.216, 19.35], [2.401, 4.681, 19.351], [-0.478, 1.507, 21.099], [1.88, 2.861, 21.094], [-3.091, 6.034, 21.097], [-0.74, 7.4, 21.094], [0.567, 5.128, 21.113], [-1.786, 3.769, 21.111]]}}, {"contact_face": "(111)", "contact_strains_percent": [4.9, 4.9], "area_angstrom2": 25.7, "formula": "Al15Cu19Ga12N27Pd9", "electron_barrier_eV": 2.83, "hole_barrier_eV": 1.36, "interface_energy_J_per_m2": 1.81, "rough_electron_barrier_at_the_opposite_face_eV": 1.91, "k_mesh": [6, 6, 1], "largest_force_eV_per_angstrom": 0.113, "relaxation_settled": true, "thickest_mixed_layer_angstrom": 0.0, "contact_atoms": 28, "contact_atoms_over_3.6_angstrom_from_the_semiconductors": 20, "structure_from_the_learned_potential": {"lattice_angstrom": [[4.718, 2.724, 0.0], [-4.718, 2.724, 0.0], [2.897, -0.622, 37.569]], "species": ["Pd", "Cu", "Cu", "Cu", "Pd", "Cu", "Pd", "Pd", "Al", "Al", "Al", "N", "N", "N", "Ga", "Ga", "Ga", "N", "N", "N", "Al", "Al", "Al", "N", "N", "N", "Ga", "Ga", "Ga", "N", "N", "N", "Al", "Al", "Al", "N", "N", "N", "Ga", "Ga", "Ga", "N", "N", "N", "Al", "Al", "Al", "N", "N", "N", "Ga", "Ga", "Ga", "N", "N", "N", "Al", "Al", "Al", "N", "N", "N", "Cu", "Cu", "Cu", "Pd", "Pd", "Cu", "Cu", "Cu", "Pd", "Cu", "Cu", "Cu", "Pd", "Cu", "Cu", "Cu", "Pd", "Cu", "Cu", "Cu"], "cartesian_positions_angstrom": [[-1.576, 2.308, -14.964], [0.806, 3.661, -14.948], [0.792, 0.954, -14.945], [3.165, 2.322, -14.938], [0.064, 5.05, -12.886], [2.394, 3.708, -12.857], [0.05, 2.338, -12.716], [-2.327, 3.768, -12.737], [1.553, 2.694, -10.531], [-1.548, 2.735, -10.525], [0.004, 0.012, -10.467], [3.127, 3.634, -9.948], [-3.135, 3.623, -9.898], [0.01, 3.637, -9.902], [-1.582, 0.91, -7.94], [0.001, 3.63, -7.922], [1.577, 0.907, -7.917], [-0.007, 0.004, -7.287], [-1.571, 2.719, -7.279], [1.574, 2.725, -7.278], [-1.571, 2.722, -5.376], [-0.002, 0.002, -5.38], [1.574, 2.724, -5.375], [-3.146, 3.63, -4.815], [-1.574, 0.907, -4.811], [0.0, 3.633, -4.815], [-3.145, 3.632, -2.846], [-1.573, 0.908, -2.846], [0.0, 3.632, -2.846], [-1.573, 2.724, -2.178], [0.0, 0.0, -2.178], [1.573, 2.724, -2.178], [-1.573, 2.724, -0.286], [0.0, 0.0, -0.286], [1.573, 2.724, -0.286], [-3.145, 3.632, 0.286], [-1.573, 0.908, 0.286], [0.0, 3.632, 0.286], [-3.145, 3.632, 2.252], [-1.573, 0.908, 2.252], [0.0, 3.632, 2.252], [-1.573, 2.724, 2.919], [0.0, 0.0, 2.919], [1.573, 2.724, 2.919], [-1.57, 2.722, 4.817], [-0.001, 0.0, 4.817], [1.574, 2.726, 4.818], [-3.145, 3.631, 5.379], [-1.572, 0.907, 5.393], [-0.0, 3.632, 5.387], [-3.146, 3.632, 7.34], [0.0, 3.632, 7.356], [-1.572, 0.911, 7.368], [1.57, 2.714, 8.006], [-1.58, 2.735, 8.009], [-4.709, 2.726, 8.014], [1.566, 2.719, 9.907], [0.006, 5.44, 9.914], [-1.575, 2.727, 9.915], [3.143, 3.627, 10.373], [0.0, 3.625, 10.451], [1.575, 0.916, 10.545], [0.425, 3.163, 12.331], [-1.864, 4.303, 12.309], [0.734, 0.416, 12.392], [-1.73, 1.475, 12.431], [-0.255, 4.485, 14.381], [2.057, 3.009, 14.413], [-0.214, 1.725, 14.428], [-2.532, 2.983, 14.426], [1.342, 1.667, 16.475], [3.681, 3.065, 16.461], [-1.004, 3.07, 16.467], [1.32, 4.404, 16.456], [-1.815, 1.696, 18.515], [0.552, 3.046, 18.52], [0.542, 0.32, 18.52], [2.911, 1.691, 18.524], [-0.23, 4.408, 20.574], [-2.599, 3.055, 20.573], [2.126, 3.053, 20.574], [-0.247, 1.688, 20.571]]}, "structure_relaxed_in_r2scan": {"lattice_angstrom": [[4.718, 2.724, 0.0], [-4.718, 2.724, 0.0], [2.898, -0.623, 37.532]], "species": ["Pd", "Cu", "Cu", "Cu", "Pd", "Cu", "Pd", "Pd", "Al", "Al", "Al", "N", "N", "N", "Ga", "Ga", "Ga", "N", "N", "N", "Al", "Al", "Al", "N", "N", "N", "Ga", "Ga", "Ga", "N", "N", "N", "Al", "Al", "Al", "N", "N", "N", "Ga", "Ga", "Ga", "N", "N", "N", "Al", "Al", "Al", "N", "N", "N", "Ga", "Ga", "Ga", "N", "N", "N", "Al", "Al", "Al", "N", "N", "N", "Cu", "Cu", "Cu", "Pd", "Pd", "Cu", "Cu", "Cu", "Pd", "Cu", "Cu", "Cu", "Pd", "Cu", "Cu", "Cu", "Pd", "Cu", "Cu", "Cu"], "cartesian_positions_angstrom": [[-1.554, 2.319, -14.974], [0.835, 3.669, -14.972], [0.816, 0.971, -14.969], [3.195, 2.332, -14.969], [0.102, 5.076, -12.89], [2.427, 3.709, -12.886], [0.098, 2.358, -12.744], [-2.277, 3.763, -12.765], [1.536, 2.688, -10.541], [-1.562, 2.731, -10.535], [-0.008, 0.002, -10.47], [3.116, 3.627, -9.939], [-3.151, 3.617, -9.883], [-0.006, 3.631, -9.883], [-1.59, 0.908, -7.953], [-0.006, 3.627, -7.926], [1.57, 0.905, -7.925], [-0.015, 0.002, -7.279], [-1.579, 2.716, -7.271], [1.569, 2.722, -7.27], [-1.577, 2.72, -5.378], [-0.007, -0.0, -5.382], [1.571, 2.724, -5.377], [-3.15, 3.63, -4.81], [-1.576, 0.907, -4.806], [-0.004, 3.631, -4.81], [-3.145, 3.632, -2.846], [-1.573, 0.908, -2.846], [0.0, 3.632, -2.846], [-1.573, 2.724, -2.178], [0.0, 0.0, -2.178], [1.573, 2.724, -2.178], [-1.573, 2.724, -0.286], [0.0, 0.0, -0.286], [1.573, 2.724, -0.286], [-3.145, 3.632, 0.286], [-1.573, 0.908, 0.286], [0.0, 3.632, 0.286], [-3.145, 3.632, 2.252], [-1.573, 0.908, 2.252], [0.0, 3.632, 2.252], [-1.573, 2.724, 2.919], [0.0, 0.0, 2.919], [1.573, 2.724, 2.919], [-1.57, 2.715, 4.819], [0.0, -0.007, 4.819], [1.575, 2.718, 4.82], [-3.143, 3.624, 5.379], [-1.57, 0.9, 5.393], [0.001, 3.624, 5.386], [-3.141, 3.613, 7.344], [0.003, 3.614, 7.358], [-1.567, 0.892, 7.371], [1.574, 2.696, 8.005], [-1.575, 2.715, 8.014], [-4.704, 2.705, 8.013], [1.576, 2.69, 9.908], [0.013, 5.413, 9.918], [-1.57, 2.694, 9.921], [3.152, 3.587, 10.389], [0.009, 3.595, 10.453], [1.583, 0.886, 10.543], [0.398, 3.2, 12.341], [-1.89, 4.365, 12.327], [0.73, 0.482, 12.41], [-1.753, 1.532, 12.429], [-0.268, 4.53, 14.385], [2.037, 3.033, 14.418], [-0.228, 1.763, 14.436], [-2.526, 2.999, 14.43], [1.339, 1.666, 16.458], [3.662, 3.09, 16.453], [-0.999, 3.098, 16.451], [1.316, 4.413, 16.441], [-1.815, 1.72, 18.491], [0.561, 3.05, 18.493], [0.539, 0.331, 18.492], [2.911, 1.707, 18.497], [-0.22, 4.416, 20.527], [-2.592, 3.07, 20.537], [2.138, 3.063, 20.533], [-0.236, 1.696, 20.533]]}}], "notes_on_the_results": {"notes": ["the search could add or remove atoms at the chemical potentials given, as if from a reservoir, and the interface energy includes what that gained; had the two crystals been their only source, with pure elements left over or the alloy's proportions shifted, the same cells would give 1.90 J/m², or less if those elements reacted in turn"]}, "run_times": ["structure search with the learned potential PET-MAD, 2 runs (82 to 138 atoms): 504 to 845 s each on 16 vCPUs (AMD EPYC).", "r²SCAN relaxation in our DFT code, 2 runs (82 to 138 atoms): 100 to 266 s each on 16 vCPUs (AMD EPYC, Intel Xeon).", "r²SCAN single point in our DFT code (138 atoms): 833 s on 16 vCPUs (AMD EPYC).", "r²SCAN single point in our DFT code (82 atoms): 150 s on 16 vCPUs (AMD EPYC)."]}